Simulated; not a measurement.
{"formula": "BaMgZn2", "space_group": "Pnma", "property": "plasma frequency and Fermi velocity", "method": {"name": "r²SCAN", "program": "The DFT code and BoltzTraP2 26.3.1", "known_error": "In our tests on 28 metals, its plasma frequencies missed the measured ones by 13% in the median and were mostly too high, most of all in the magnets Fe and FeSn, at 1.7 and 2.6 times the measured."}, "notes": ["BoltzTraP2 interpolated the bands from 1458 irreducible k-points. The sums over the Fermi surface are at 300 K, without spin–orbit coupling. The plasma frequency is Drude's, unscreened. All electrons are taken to have one mean free path λ, which isn't calculated. Correlations that make electrons heavier are left out."], "structure": {"cell": {"a": 7.6, "b": 7.055, "c": 8.022}, "sites": [["Ba", "4c", 0.0161, 0.25, 0.1514], ["Mg", "4c", 0.3348, 0.25, 0.8079], ["Zn", "8d", 0.1421, 0.0737, 0.5462]], "relaxed_in": "r²SCAN", "starting_structure": "a calculated one from the Alexandria database"}, "values": {"plasma_frequency_eV": 2.89, "rms_fermi_velocity_1e5_m_per_s": 4.22, "resistivity_times_mean_free_path_1e-16_ohm_m2": 26.4, "lowest_plasma_frequency_eV": 2.52, "highest_plasma_frequency_eV": 3.31, "resistivity_times_mean_free_path_along_best_axis_1e-16_ohm_m2": 20.4, "resistivity_times_mean_free_path_along_worst_axis_1e-16_ohm_m2": 34.1}, "ground_state": {"method": "r²SCAN", "program": "dft", "energy_above_hull_meV_per_atom": 31, "magnetic_order": "none"}, "notes_on_the_results": {"notes": ["The plasma frequency is 3.31 eV along b, 2.80 along c and 2.52 along a, with a root mean square of 2.89. On their own k-mesh, these sums have 0.48 states per eV and atom at the Fermi level.", "The resistivity times λ is 20.4 × 10⁻¹⁶ Ω m² along b, 28.3 along c and 34.1 along a, with a harmonic mean of 26.4."]}, "run_times": {"this_property": ["r²SCAN single point with band energies, 9 runs (16 atoms, 120 k-points): from 13 s (bands at 42 k-points) to 2.1 min (bands at 1,458 k-points) on 16 vCPUs (AMD EPYC), summing to 6.3 min.", "BoltzTraP2, band interpolation and Boltzmann transport, 5 runs (16 atoms): from 3 s (10 bands, 42 irreducible k-points) to 14 s (10 bands, 1,458 irreducible k-points) on 4 vCPUs (AMD EPYC), summing to 28 s.", "Together these used 1.7 vCPU-hours."]}}